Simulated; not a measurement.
{"formula": "PbC4NH5S2", "space_group": "P-1", "property": "effective masses", "method": {"name": "r²SCAN without spin–orbit coupling or phonons, as the bare bands' conductivity masses, averaged over each edge's carriers at 300 K", "program": "The DFT code and BoltzTraP2 26.3.1", "known_error": "Without spin–orbit coupling, masses in compounds of Tl, Pb, Bi, Po or At can be far off, and in our tests on two lead chalcogenides were about four times the measured ones or more."}, "notes": ["A carrier's mass is the harmonic mean over directions.", "The distance to the next band is the least at one k-point, among the states within 0.1 eV of the edge.", "Spin–orbit coupling on its heavy atoms can change the masses markedly.", "Coordinates of k are in the reciprocal axes of the conventional cell.", "The remaining notes are on the crystal's structure and ground state.", "The gap in r²SCAN is typically 20 to 30% too narrow, by our tests.", "With spin–orbit coupling a gap in r²SCAN is usually too narrow, so it needn't be nearer the real one than the gap without."], "caution": "The crystal's structure or ground state is in some doubt; see the notes after the results.", "structure": {"cell": {"a": 7.124, "b": 7.154, "c": 8.421, "alpha": 85.14, "beta": 65.92, "gamma": 61.74}, "sites": [["N", "2i", 0.1022, -0.1463, 0.2782], ["H", "2i", -0.0009, -0.0292, 0.2272], ["H", "2i", 0.0979, 0.7627, 0.5215], ["H", "2i", 0.1808, 0.0696, 0.4775], ["H", "2i", 0.2617, 0.8484, 0.2251], ["H", "2i", 0.4815, 0.1805, 0.4403], ["Pb", "2i", 0.1791, 0.4907, 0.1357], ["C", "2i", 0.0004, 0.0974, 0.5303], ["C", "2i", 0.4073, 0.4009, 0.6423], ["C", "2i", 0.4182, 0.5849, 0.6752], ["C", "2i", 0.4871, 0.3228, 0.4675], ["S", "2i", 0.3089, 0.2586, 0.8086], ["S", "2i", 0.313, 0.7141, 0.8857]], "relaxed_in": "r²SCAN", "starting_structure": "a measured one from the Crystallography Open Database"}, "values": {"electron_mass_mₑ": 1.3, "electron_masses_by_direction_mₑ": {"at 27° from a": 0.56, "at 17° from [1−11]": 3.4, "at 14° from [1−1−1]": 6.4}, "electron_mass_within_layers_mₑ": 1.1, "electron_density_of_states_mass_mₑ": 2.3, "effective_density_of_conduction_states_at_300_K_per_cm3": 8.7e+19, "conduction_bottom_at": "Γ", "distance_to_the_next_conduction_band_eV": 0.33, "hole_mass_mₑ": 0.93, "hole_masses_by_direction_mₑ": {"at 28° from the normal to the bc plane": 0.49, "at 12° from c": 1.0, "at 4° from the normal to the ac plane": 4.9}, "hole_mass_within_layers_mₑ": 0.76, "hole_density_of_states_mass_mₑ": 1.9, "effective_density_of_valence_states_at_300_K_per_cm3": 6.8e+19, "valence_top_at": "near k = (0.33, 0.19, −0.3)", "distance_to_the_next_valence_band_eV": 0.71}, "ground_state": {"method": "r²SCAN", "program": "dft", "energy_above_hull_meV_per_atom": 148, "magnetic_order": "none"}, "notes_on_the_results": {"notes": ["The remaining notes are on the crystal's structure and ground state.", "The crystal's relaxation moved far from the starting structure.", "Its cell's c ends 7% longer than in the measured structure from which it began, which is beyond the usual error."]}, "run_times": {"this_property": ["r²SCAN single point with band energies, 6 runs (26 atoms, 40 k-points): from 7 s (bands at 1 k-point) to 36 s (bands at 92 k-points) on 16 vCPUs, summing to 1.9 min.", "BoltzTraP2, band interpolation and Boltzmann transport (26 atoms, 3 bands, 613 irreducible k-points): 8 s on 4 vCPUs (AMD EPYC).", "Together these used 31 vCPU-minutes."]}}